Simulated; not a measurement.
{"formula": "HfGeO4", "space_group": "I4_1/a", "property": "relaxed structure and ground state", "method": {"name": "BLYP", "program": "dft", "in_general": "The crystal is relaxed with density functional theory in a plane-wave PAW code, using BLYP, a GGA functional, with spin. DFT starts from a learned potential's guess (PET-MAD or PET-OMat) where that lies near the starting structure, and from the starting structure too where the guess goes far. A few collinear magnetic orders are tried wherever a moment survives, and the relaxation keeps the starting symmetry unless such an order lowers it. All this is at 0 K, for perfectly ordered crystals, without zero-point energy, spin–orbit coupling, a Hubbard U or long-range dispersion forces."}, "values": {"volume_Å3_per_atom": 10.95, "density_g_per_cm3": 7.96, "formation_energy_eV_per_atom": -2.578, "band_gap_eV": 3.93, "least_direct_gap_eV": 3.93, "magnetic_order": "none"}, "structure": {"origin_choice": 2, "cell": {"a": 4.938, "c": 10.779}, "sites": [["Hf", "4a", 0, 0.25, 0.125], ["Ge", "4b", 0, 0.25, 0.625], ["O", "16f", 0.1738, 0.0196, 0.2945]], "relaxed_in": "BLYP", "starting_structure": "a measured one from the Crystallography Open Database", "before_relaxation": {"space_group": "I4_1/a", "origin_choice": 2, "cell": {"a": 4.862, "c": 10.497}, "sites": [["Hf", "4a", 0, 0.25, 0.125], ["Ge", "4b", 0, 0.25, 0.625], ["O", "16f", 0.1739, 0.0178, 0.2919]]}}, "measured": ["Measured at an unlisted temperature: a = 4.862 Å and c = 10.497 Å (Ennaciri et al., Journal of the Less Common Metals, 1986; COD 1001684). The relaxed volume is 5.9% larger. In the measured cell, the relaxed fractional coordinates put every atom within 0.03 Å of its measured place."], "notes_on_the_results": {"notes": ["Relaxed HfGeO₄: space group I4_1/a, 12 atoms in the primitive cell, 10.95 Å³ per atom, 7.96 g/cm³", "Neighbours: Hf has 8 O (4 at 2.15 and 4 at 2.32 Å) [HfO₈ triangular dodecahedron]. Ge has 4 O at 1.81 Å [GeO₄ tetrahedron, angles 103 to 123°]. O has 1 Ge at 1.81 Å and 2 Hf at 2.15 and 2.32 Å. The shortest Hf–Ge distance is 3.49 Å, Hf–Hf 3.65 Å and Ge–Ge 3.65 Å.", "Formation energy: −2.578 eV per atom, from hcp Hf (space group P6_3/mmc), Ge (space group Fd-3m) and O₂ molecules.", "Magnetism: no moments survive from a start with parallel spins.", "Band gap (BLYP): 3.93 eV, direct, at Γ."]}, "run_times": {"this_calculation": ["BLYP single point, 2 runs (12 atoms): 6 s (75 k-points, spin-polarised) and 7 s (288 k-points) on 4 vCPUs (AMD EPYC).", "BLYP relaxation (12 atoms, 75 k-points, 6 steps): 7 s on 4 vCPUs (AMD EPYC).", "BLYP single point with band energies, 3 runs (12 atoms, 75 k-points): from 5 s (bands at 15 k-points) to 8 s (bands at 80 k-points) on 4 vCPUs (AMD EPYC), summing to 19 s.", "Together these used 2.6 vCPU-minutes."]}}